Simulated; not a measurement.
{"formula": "RhPdCuZn", "space_group": "F-43m", "property": "plasma frequency and Fermi velocity", "method": {"name": "r²SCAN", "program": "The DFT code and BoltzTraP2 26.3.1", "known_error": "In our tests on 28 metals, its plasma frequencies missed the measured ones by 13% in the median and were mostly too high, most of all in the magnets Fe and FeSn, at 1.7 and 2.6 times the measured."}, "notes": ["BoltzTraP2 interpolated the bands from 328 irreducible k-points. The sums over the Fermi surface are at 300 K, without spin–orbit coupling. The plasma frequency is Drude's, unscreened. All electrons are taken to have one mean free path λ, which isn't calculated. Correlations that make electrons heavier are left out."], "structure": {"cell": {"a": 5.966}, "sites": [["Rh", "4a", 0, 0, 0], ["Pd", "4b", 0.5, 0.5, 0.5], ["Cu", "4c", 0.25, 0.25, 0.25], ["Zn", "4d", 0.75, 0.75, 0.75]], "relaxed_in": "r²SCAN", "starting_structure": "a calculated one from the Alexandria database"}, "values": {"plasma_frequency_eV": 5.15, "rms_fermi_velocity_1e5_m_per_s": 4.01, "resistivity_times_mean_free_path_1e-16_ohm_m2": 8.18}, "ground_state": {"method": "r²SCAN", "program": "dft", "energy_above_hull_meV_per_atom": 72, "magnetic_order": "none"}, "notes_on_the_results": {"notes": ["On their own k-mesh, these sums have 0.84 states per eV and atom at the Fermi level."]}, "run_times": {"this_property": ["r²SCAN single point with band energies, 5 runs (4 atoms, 1,024 k-points): from 8 s (bands at 56 k-points) to 17 s (bands at 320 k-points) on 4 vCPUs (AMD EPYC), summing to 70 s.", "BoltzTraP2, band interpolation and Boltzmann transport, 3 runs (4 atoms): from 15 s (6 bands, 56 irreducible k-points) to 19 s (7 bands, 328 irreducible k-points) on 4 vCPUs (AMD EPYC), summing to 49 s.", "Together these used 7.9 vCPU-minutes."]}}